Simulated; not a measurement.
{"formula": "Y8GeP3Te3", "space_group": "R-3m", "property": "optical response and colour of a metal", "method": {"name": "r²SCAN+rVV10", "program": "dft", "known_error": "In our tests on 21 metals, its reflectance near 633 nm missed the measured one by 4 percentage points in the median, but by 19 to 28 in copper, TiN and AuAl₂, and in an earlier test by 38 in VN."}, "notes": ["The spectrum is that of independent particles, without local fields or spin–orbit coupling. The free electrons' damping isn't calculated, but taken as 0.1 eV. The transitions between bands are smeared by 0.1 eV, and their lifetimes, which would smooth peaks and dips, are left out.", "A reflectance is a flat surface's at normal incidence, and the colour is that of its mirror reflection in daylight. They and ε are means over polarisations. The film is free-standing and has that mean ε, and the sunlight is AM1.5G. The sphere is far smaller than the wavelength, and a value for a range is a mean over photon energy. The dip is the lowest clear local minimum from 390 to 750 nm, and its place is only rough.", "The lowest plasmon is taken as the first energy at which ε₁ rises through zero with an ε₂ under 2, or under 5 if that zero is sharp. The strongest peak of energy loss can lie far higher. Over 8 eV ε₁ often grazes zero, so the plasmon can be many eV wide, and another zero could have counted. Its energy hasn't been tested against measurement."], "values": {"unscreened_plasma_energy_of_free_electrons_eV": 2.88, "least_unscreened_plasma_energy_over_polarisations_eV": 2.03, "polarisation_of_plasmon_and_onset": "across c", "lowest_plasmon_eV": 15.7, "interband_onset_eV": null, "reflectance_percent": {"450 nm": 30, "550 nm": 27, "633 nm": 28, "650 nm": 27}, "permittivity_at_633_nm": {"ε1": 6.0, "ε2": 6.4}, "dip_in_reflectance": {"wavelength_nm": 670, "reflectance_percent": 27}, "interband_ε2": {"0.5 eV": 30, "0.75 eV": 13, "1 eV": 5.9, "1.25 eV": 4.0, "1.5 eV": 5.5, "2 eV": 6.6, "3 eV": 9.3, "5 eV": 8.6}, "colour_CIELAB": {"L*": 60, "a*": 3, "b*": -3, "C*": 5}, "sunlight_absorbed_by_an_opaque_piece_percent": 63, "daylight_through_a_10_nm_film_percent": 53, "width_of_hyperbolic_range_eV": 0.0, "absorption_of_a_small_sphere_in_water_um2_per_um3": {"400 to 700 nm": 12, "700 to 1350 nm": 12}, "mean_interband_ε2_from_800_to_2500_nm": 9.4}, "structure": {"cell": {"a": 8.208, "c": 20.834}, "sites": [["Y", "6c", 0, 0, 0.2631], ["Y", "18h", 0.1635, 0.8365, 0.5935], ["Ge", "3a", 0, 0, 0], ["P", "9e", 0.5, 0, 0], ["Te", "9d", 0.5, 0, 0.5]], "relaxed_in": "r²SCAN+rVV10", "starting_structure": "a calculated one from the Alexandria database"}, "ground_state": {"method": "r²SCAN+rVV10", "program": "dft", "energy_above_hull_meV_per_atom": 69, "magnetic_order": "none"}, "notes_on_the_results": {"notes": ["The free electrons' plasma energy is 2.88 eV (3.2 across c and 2.0 along c). The plasmon is given for light polarised across c, where the crystal conducts best. That polarisation's ε₁ first rises through zero at 1.31 eV, but with an ε₂ of 4.7 that is too damped to count as a plasmon. With such a loss a zero counts only if its width is under a fifth of its energy, and this one's width is 0.50 eV. The lowest zero that is sharp, or has little loss, is the plasmon at 15.70 eV.", "Up to 8 eV, the mean ε₂ of the transitions between bands has local peaks of 9.4 at 3.1 eV and 9.2 at 4.7 eV. For light polarised across c, the ε₂ of the transitions between bands is already over 1 at 0.3 eV, the lowest energy that is looked at, so no onset is given. A clear window, in which it stays under 1 just above the plasmon, is looked for only where the plasmon lies under 5 eV.", "At 633 nm, depending on the polarisation, it reflects 27% across c and 32% along c, a contrast of 6 points by the unrounded values.", "Between 0.5 and 5 eV, a small sphere of it in water absorbs with its most prominent peak at 1.18 eV, where its cross-section for each volume is 19 μm² per μm³ and ε is −3.0 + 4.7i for the polarisation that absorbs most. By 5 eV that cross-section has risen further, to 45. The sphere's plasmon needs ε₁ near −3.5 and a small ε₂.", "From 0.99 eV to 1.30 eV, ε₁ is negative for one polarisation and positive for another, and that is the widest of several such stretches. But to count as hyperbolic it has to be larger in size than ε₂ in both, and no such range is 0.05 eV wide. Within that stretch it comes nearest at 1.12 eV, where ε is −5.0 + 5.1i across c and 3.6 + 3.8i along c."]}, "run_times": {"this_property": ["r²SCAN+rVV10 single point with independent-particle optics (15 atoms, 196 k-points, 235 bands, k·p interpolation between the k-points): 46 s on 16 vCPUs (AMD EPYC)."]}}